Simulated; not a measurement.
{"material": "an amorphous solid of 80.0% TeO₂, 20.0% Li₂O by moles", "nominal_atomic_percent": {"Li": 13.33, "O": 60.0, "Te": 26.67}, "how_its_cells_were_made": "The learned potential PET-MAD-S 1.6 cooled 6 melts of about 100 atoms (starting temperature 3200 to 3800 K) at 88 to 100 K/ps, with its pressure corrected to DFT's, to 45% of their starting temperature, and then to 300 K in a few ps. VASP, in r²SCAN+rVV10 without spin, then relaxed each glass's atoms and volume at 0 K. Springs kept the hot anions from pairing. So fast a quench leaves more disorder than a real glass has, and the composition may really crystallise or unmix.", "cell": "Number 2 of 6. One cell's values scatter about the glass's.", "atoms_in_the_cell": {"Li": 14, "O": 61, "Te": 27}, "structure": {"method": "A learned potential's quench, last relaxed in r²SCAN+rVV10 by our DFT code.", "cubic_cell_side_angstrom": 11.66, "positions_angstrom": {"Li": [[4.87, 5.14, 6.76], [4.32, 0.99, 0.33], [2.42, 11.41, 10.81], [5.11, 8.33, 6.43], [7.33, 5.99, 6.23], [1.15, 5.09, 6.32], [2.56, 0.17, 3.86], [9.35, 1.7, 2.01], [3.45, 4.76, 4.34], [10.52, 11.64, 0.39], [2.46, 2.94, 6.4], [9.63, 6.51, 5.04], [9.1, 4.27, 1.23], [8.87, 6.79, 1.42]], "O": [[2.26, 9.25, 3.04], [11.53, 10.89, 10.56], [6.04, 0.83, 1.16], [9.7, 3.49, 2.91], [0.13, 4.38, 0.56], [4.97, 8.21, 10.44], [10.85, 3.69, 5.17], [2.01, 10.8, 9.03], [4.75, 6.21, 0.75], [4.51, 8.88, 4.66], [10.88, 9.85, 1.23], [2.54, 5.5, 10.58], [7.52, 5.41, 1.85], [7.88, 2.87, 0.85], [10.38, 5.88, 8.6], [5.65, 6.64, 5.65], [5.26, 5.03, 3.47], [4.27, 3.66, 5.76], [6.19, 5.58, 10.28], [0.31, 5.58, 3.25], [7.71, 7.83, 9.95], [0.77, 1.27, 4.14], [11.0, 3.75, 9.92], [7.61, 3.09, 9.62], [6.59, 4.84, 7.64], [8.43, 5.13, 5.01], [8.96, 9.81, 8.34], [3.43, 6.72, 3.82], [11.42, 6.55, 6.09], [2.92, 5.6, 7.25], [1.05, 7.43, 8.56], [7.08, 3.06, 3.55], [5.31, 0.64, 9.17], [3.31, 8.36, 7.07], [1.81, 3.99, 4.79], [2.36, 7.65, 0.8], [1.18, 0.29, 6.92], [4.22, 10.77, 11.25], [11.24, 7.16, 0.99], [10.48, 1.18, 6.45], [3.0, 1.59, 10.65], [6.71, 10.02, 2.39], [4.59, 2.1, 3.34], [8.38, 8.69, 0.76], [8.65, 7.55, 6.58], [10.39, 8.33, 10.33], [4.01, 11.22, 2.44], [6.82, 10.41, 10.39], [9.68, 7.29, 3.25], [6.39, 9.28, 7.31], [3.56, 0.95, 5.38], [11.43, 1.35, 9.02], [8.75, 11.55, 1.15], [10.63, 1.84, 0.46], [9.33, 5.52, 11.4], [2.34, 10.42, 5.33], [3.21, 1.64, 7.79], [5.45, 2.52, 11.12], [0.9, 3.39, 7.41], [1.94, 10.37, 0.72], [9.69, 0.64, 3.78]], "Te": [[8.83, 3.39, 4.58], [5.1, 2.15, 5.13], [2.93, 7.04, 8.4], [11.02, 5.66, 10.71], [2.64, 8.56, 4.86], [8.65, 9.42, 10.35], [10.91, 2.72, 7.64], [5.1, 10.27, 9.69], [0.23, 11.15, 8.58], [6.24, 7.19, 11.35], [7.64, 4.93, 9.15], [0.2, 9.09, 11.47], [3.36, 9.43, 1.47], [8.72, 9.98, 2.11], [3.05, 11.49, 6.96], [5.81, 0.05, 2.81], [2.88, 5.83, 0.69], [11.1, 0.19, 4.87], [0.31, 2.73, 11.27], [11.48, 7.36, 2.85], [6.28, 4.06, 2.09], [4.21, 2.22, 9.39], [10.95, 7.4, 7.65], [8.1, 9.35, 6.7], [7.18, 1.79, 11.16], [5.32, 6.97, 3.85], [0.38, 3.62, 3.67]]}}, "density": {"method": "The volume that VASP's r²SCAN+rVV10 gave after the learned potential's quench.", "known_error": "It was 4% from the measured density (root mean square) in 45 oxide glasses and dense films.", "g_per_cm3": 4.73}, "thermal_conductivity": {"method": "Calculated by the harmonic theory of Allen and Feldman, in r²SCAN+rVV10 without spin, by our plane-wave PAW DFT code. That relaxed the cell's atoms again at its volume, to 0.003 eV/Å, and found its force constants by perturbation theory, at 500 eV and Γ. They were interpolated to 4×4×4 wavevectors, with the long-ranged forces of the Born charges. A mode's diffusivity sums its couplings to the others by the heat flux, and we gave that sum's delta function a Gaussian's standard deviation of 0.97 meV, which is four spacings of the lower half of the modes. The modes have Bose–Einstein statistics, and the structure is frozen at every temperature. Anharmonicity, the long free paths of sound waves, any electrons' heat and a film's interfaces are left out.", "known_error": "It usually reads low, and it failed its check on films. For about 55 bulk oxide glasses at room temperature, it gave a median 0.8 of the measured value, and 0.65 to 1.1 for eight in ten. About a quarter of those were measured as diffusivities, which we multiplied by our own heat capacities. For 19 oxide and nitride films the median was 0.8 too, but that range was 0.5 to 1.6, and it predicted the changes between one laboratory's films no better than assuming none. In–Zn and In–Ga–Zn oxides read 0.45 to 0.75, and no oxide of Hf or Zr could be checked. Other temperatures are nearly unchecked, and the cold values can be much lower still, as Si₃N₄'s was at 100 K.", "at_300_k_w_per_m_k": 0.476, "along_x_y_and_z_at_300_k_w_per_m_k": [0.494, 0.457, 0.478], "by_temperature_w_per_m_k": {"100 K": 0.268, "150 K": 0.35, "200 K": 0.407, "250 K": 0.447, "300 K": 0.476, "400 K": 0.513, "500 K": 0.534, "600 K": 0.546}}, "dielectric_response": {"method": "Perturbation theory in r²SCAN+rVV10 by our DFT code, on a shifted 2×2×2 mesh, with the ions' part from the harmonic modes at Γ. One soft mode can dominate that part in a cell.", "known_error": "These weren't themselves checked against measurements. In 356 oxide cells both constants were a median 2% above those of a method in VASP, whose static constant erred by about 25% against measured oxides. That one was 1.6 to 1.8 times too high for five of nine films with much La or Zr, and only 0.4 to 0.6 of the four highest measured constants, those of Nb₂O₅, SrTa₂O₆, LaLuO₃ and a bismuth borate.", "electronic_dielectric_constant": 3.86, "static_dielectric_constant": 17.0, "mean_born_charges_e": {"Li": 1.14, "O": -1.97, "Te": 3.85}}, "run_times": ["r²SCAN+rVV10 relaxation, perturbation theory with a field and Allen–Feldman sums in our DFT code (102 atoms): 769 s on 16 vCPUs (AMD EPYC)."]}